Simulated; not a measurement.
{"material": "amorphous Si₇₅C₂₅ at 2.384 g/cm³", "nominal_atomic_percent": {"C": 25.0, "Si": 75.0}, "how_its_cells_were_made": "Learned potentials (NEPs) cooled 6 melts of about 100 atoms (starting temperature 2800 to 3300 K) at 6.7 to 110 K/ps, at the stated density. Of several coolings of each, the amorphous one of lowest energy was annealed by the learned potential PET-MAD. The amorphous ones were 6 from the NEP fitted to PBEsol. VASP, in r²SCAN+rVV10 without spin, then relaxed each glass's atoms at 0 K. Springs hindered gas molecules from forming while it was hot. The density is an input. So fast a quench leaves far more dangling bonds than a real film has, and the composition may really crystallise or unmix.", "cell": "Number 1 of 6. One cell's values scatter about the glass's.", "atoms_in_the_cell": {"C": 25, "Si": 75}, "structure": {"method": "A learned potential's quench, last relaxed in r²SCAN+rVV10 by our DFT code.", "cubic_cell_side_angstrom": 11.879, "positions_angstrom": {"C": [[6.34, 9.5, 2.31], [4.53, 7.21, 3.5], [5.76, 5.03, 4.99], [7.95, 7.14, 0.65], [3.2, 9.75, 2.1], [4.55, 3.2, 9.12], [4.63, 3.34, 0.09], [7.22, 1.49, 4.47], [9.26, 5.13, 9.21], [4.6, 2.66, 6.18], [6.51, 5.06, 7.91], [4.47, 2.64, 3.01], [6.7, 1.17, 7.67], [2.88, 5.26, 1.69], [3.03, 4.83, 4.74], [4.76, 7.49, 0.55], [6.05, 5.15, 1.92], [0.54, 11.39, 7.83], [9.53, 9.6, 1.94], [1.56, 7.38, 3.62], [6.16, 5.56, 10.56], [7.68, 7.26, 3.8], [3.14, 5.71, 10.46], [1.84, 8.02, 0.46], [7.27, 2.83, 10.26]], "Si": [[0.4, 3.77, 11.27], [8.78, 11.37, 1.97], [2.72, 2.82, 8.84], [10.16, 4.23, 7.74], [11.48, 7.25, 3.64], [5.94, 6.7, 9.01], [5.74, 1.11, 3.22], [2.06, 8.43, 5.12], [8.35, 0.5, 7.64], [9.98, 4.41, 10.88], [9.2, 4.47, 5.51], [1.54, 5.04, 9.64], [6.44, 10.14, 4.13], [6.42, 2.61, 0.09], [4.9, 4.05, 7.52], [2.76, 2.19, 6.59], [6.85, 8.21, 5.35], [9.07, 5.55, 0.89], [3.1, 6.57, 0.32], [4.59, 4.47, 10.52], [9.32, 6.79, 4.82], [8.79, 8.18, 6.79], [9.57, 7.03, 9.1], [8.22, 11.7, 4.28], [11.53, 10.29, 6.6], [6.01, 1.84, 9.27], [7.11, 4.97, 6.2], [3.68, 7.18, 9.36], [0.48, 5.24, 7.23], [1.53, 3.87, 5.34], [0.04, 7.66, 0.04], [6.47, 11.26, 1.49], [11.65, 0.52, 9.15], [4.71, 8.52, 2.16], [1.53, 1.75, 10.56], [5.51, 0.48, 11.46], [9.97, 1.94, 8.53], [0.05, 7.09, 9.69], [3.56, 1.75, 0.18], [5.92, 1.33, 6.01], [9.21, 10.61, 6.29], [2.03, 10.59, 8.77], [11.27, 9.44, 2.94], [2.9, 9.66, 0.2], [9.03, 2.3, 10.68], [0.79, 2.88, 3.22], [10.57, 1.72, 2.97], [11.23, 6.08, 1.65], [10.19, 9.32, 0.14], [4.73, 8.68, 10.92], [1.76, 8.29, 8.61], [7.94, 8.36, 2.19], [7.54, 3.96, 1.85], [1.62, 8.65, 2.22], [1.11, 4.5, 1.55], [4.7, 11.5, 4.81], [4.47, 4.13, 1.73], [7.41, 4.58, 9.52], [6.7, 9.0, 9.54], [11.17, 11.34, 11.26], [2.09, 11.77, 6.7], [8.43, 8.16, 10.94], [4.41, 7.86, 5.3], [1.6, 11.26, 11.02], [2.93, 6.13, 3.37], [4.14, 5.68, 6.03], [10.0, 1.08, 0.73], [0.5, 7.79, 6.72], [6.24, 6.34, 0.42], [4.49, 3.63, 4.6], [2.84, 1.67, 2.5], [2.94, 11.24, 3.27], [1.09, 10.56, 4.68], [8.5, 2.82, 3.8], [6.1, 6.14, 3.5]]}}, "density": {"method": "It's an input.", "g_per_cm3": 2.38}, "pressure": {"method": "The static pressure at that density, in r²SCAN+rVV10 by our DFT code.", "known_error": "It was within 1.5 GPa of VASP's in 19 films. It depends on the quench, and isn't a prediction of a deposited film's stress.", "gpa": -4.5}, "thermal_conductivity": {"method": "Calculated by the harmonic theory of Allen and Feldman, in r²SCAN+rVV10 without spin, by our plane-wave PAW DFT code. That relaxed the cell's atoms again at its volume, to 0.003 eV/Å, and found its force constants by perturbation theory, at 500 eV and the k-point (¼, ¼, ¼). They were interpolated to 4×4×4 wavevectors. The long-ranged forces of the Born charges are left out in this cell, where the filled and empty levels at that k-point, which may be a defect's, lie within 0.5 eV, and the levels there are smeared by 0.05 eV. A mode's diffusivity sums its couplings to the others by the heat flux, and we gave that sum's delta function a Gaussian's standard deviation of 1.3 meV, which is four spacings of the lower half of the modes. The modes have Bose–Einstein statistics, and the structure is frozen at every temperature. Anharmonicity, the long free paths of sound waves, any electrons' heat and a film's interfaces are left out.", "known_error": "It failed its check, and can read far too low. For 17 films of silicon nitride, silicon and carbon at room temperature, it gave a median 0.7 of the measured value, and 0.4 to 1.0 for eight in ten. It told them apart no better than one constant does. Hydrogenated silicon came out at a third of the measured value, and a bulk diamond-like carbon at under a tenth. Three carbon films read 0.8 to 1.5 at room temperature, and 0.4 to 0.9 at 100 K.", "cautions": ["Some of these results are doubtful; see the notes after them."], "at_300_k_w_per_m_k": 0.727, "along_x_y_and_z_at_300_k_w_per_m_k": [0.763, 0.664, 0.753], "by_temperature_w_per_m_k": {"100 K": 0.383, "150 K": 0.537, "200 K": 0.631, "250 K": 0.689, "300 K": 0.727, "400 K": 0.769, "500 K": 0.791, "600 K": 0.803}, "notes_on_the_results": {"cautions": ["In this cell, halving or doubling the Gaussian changes the value at 100 K by 14%."]}}, "run_times": ["r²SCAN+rVV10 relaxation, perturbation theory and Allen–Feldman sums in our DFT code (100 atoms): 410 s on 16 vCPUs (AMD EPYC)."]}